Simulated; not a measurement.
{"formula": "TlBS3", "space_group": "Cc", "property": "effective masses", "method": {"name": "r²SCAN without spin–orbit coupling or phonons, as the bare bands' conductivity masses, averaged over each edge's carriers at 300 K", "program": "The DFT code and BoltzTraP2 26.3.1", "known_error": "In our tests against HSE06 with spin–orbit coupling, r²SCAN's mean masses were 8% off for the electrons of 12 semiconductors and 13% off for the holes of nine, which were mostly too light."}, "notes": ["A carrier's mass is the harmonic mean over directions.", "The distance to the next band is the least at one k-point, among the states within 0.1 eV of the edge.", "Spin–orbit coupling on its heavy atoms can change the masses markedly.", "Coordinates of k are in the reciprocal axes of the conventional cell.", "The remaining notes are on the crystal's structure and ground state.", "The gap in r²SCAN is typically 20 to 30% too narrow, by our tests.", "With spin–orbit coupling a gap in r²SCAN is usually too narrow, so it needn't be nearer the real one than the gap without."], "values": {"electron_mass_mₑ": 0.51, "electron_masses_by_direction_mₑ": {"at 10° from the normal to the ab plane": 0.37, "along b": 0.47, "at 10° from a": 1.0}, "electron_density_of_states_mass_mₑ": 0.85, "effective_density_of_conduction_states_at_300_K_per_cm3": 2e+19, "conduction_bottom_at": "near k = (0.08, 1, 0.29)", "distance_to_the_next_conduction_band_eV": 0.72, "hole_mass_mₑ": 1.6, "hole_masses_by_direction_mₑ": {"at 6° from a": 1.1, "along b": 1.6, "at 6° from the normal to the ab plane": 3.5}, "hole_density_of_states_mass_mₑ": 2.0, "effective_density_of_valence_states_at_300_K_per_cm3": 7.1e+19, "valence_top_at": "Γ", "distance_to_the_next_valence_band_eV": 0.48}, "structure": {"cell": {"a": 7.08, "b": 11.839, "c": 5.819, "beta": 115.08}, "sites": [["Tl", "4a", 0, 0.1633, 0], ["B", "4a", 0.0353, 0.4794, 0.5967], ["S", "4a", 0.1989, 0.4478, 0.9462], ["S", "4a", 0.2916, 0.069, 0.5608], ["S", "4a", 0.423, 0.1554, 0.9038]], "relaxed_in": "r²SCAN", "starting_structure": "a calculated one from the Alexandria database"}, "ground_state": {"method": "r²SCAN", "program": "dft", "energy_above_hull_meV_per_atom": 7, "magnetic_order": "none"}, "run_times": {"this_property": ["r²SCAN single point with band energies, 2 runs (10 atoms, 48 k-points): 13 s (bands at 1 k-point) and 27 s (bands at 76 k-points) on 4 vCPUs (Intel Xeon).", "r²SCAN single point with band energies, 4 runs (10 atoms, 48 k-points): from 8 s to 18 s (both of those: bands at 320 k-points) on 16 vCPUs, summing to 55 s.", "BoltzTraP2, band interpolation and Boltzmann transport (10 atoms, 4 bands, 581 irreducible k-points): 6 s on 4 vCPUs (AMD EPYC).", "Together these used 18 vCPU-minutes."]}}